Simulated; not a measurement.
{"material": "amorphous As₂₄Se₆₈Te₈", "family": "selector and phase-change alloys", "design": {"base": "Se", "second": "As", "second_percent": 24, "third": "Te", "third_percent": 8, "fourth": null, "fourth_percent": 0}, "nominal_atomic_percent": {"As": 24.0, "Se": 68.0, "Te": 8.0}, "method": "One cell of this glass, which learned potentials quenched from the melt and DFT then relaxed. One cell's values scatter about the glass's. The melts were cooled under a load, which was chosen to bring six trial glasses near their measured densities. So fast a quench leaves more disorder than a real glass has, and the composition may really crystallise or unmix. VASP then calculated the cells in r²SCAN+rVV10 at one k-point, without spin. A learned potential proposes how the ions follow a strain or a field, and directions in which it slides are pinned. That can leave one cell's modulus a fifth too high. The moduli are Voigt's averages, an upper bound. Neighbours are counted within 0.4 Å of the sum of their covalent radii but not across four-membered rings, and their means are over the atoms. The mean bond length averages each kind of bond's median. The formation energy is from the elements' crystals and molecules, with no correction. The electrons' responses are plain r²SCAN's. The spectrum is of independent electrons on a finer mesh, with the empty bands raised by HSE06's shift. Tauc's line is fitted where α is 100,000 to 400,000 per cm. The index is at 1550 nm, from that spectrum alone. The index leaves out the defects' absorption, below the Tauc gap or under 0.25 eV in r²SCAN. A nearly gapless cell's index can be a fifth from the others'.", "check_against_measurements": {"summary": "Against measurements on chalcogenide films and glasses, this method's mean error, and its root-mean-square error in a change, were: density 3% low and 4% (32 cases, and 1 with no value); Young's modulus 14% low and 20% (32 cases); index 7% high and 11% (18 cases); dielectric constant κ 4% high and 24% (8 cases, and 2 with no value); Tauc gap 22% low and 29% (27 cases). Over amorphous materials of all sorts, they were 1% high and 2% for 50 bond lengths, and 1% high and 13% for 53 coordination numbers. Between like materials the Tauc gap did no better than predicting no change. There were too few cases to judge dielectric constant κ. No formation energy or thermal conductivity was compared.", "properties": {"density": {"bar": "met", "least_change_taken_as_resolved": "10%"}, "Young's modulus": {"bar": "missed, with an error in a change of 20%, against a bar of 13% and 44% for predicting no change", "least_change_taken_as_resolved": "22%"}, "refractive index": {"bar": "missed, with an error in a change of 11%, against a bar of 3.5% and 22% for predicting no change", "least_change_taken_as_resolved": "13%"}, "mean bond length": {"bar": "missed, with an error in a change of 2.7% among films, against a bar of 2% and 22% for predicting no change", "least_change_taken_as_resolved": "4%"}, "mean coordination number": {"bar": "missed, with an error in a change of 13% (15% among films), against a bar of 10% and 69% for predicting no change", "least_change_taken_as_resolved": "17%"}}, "failed": {"Tauc gap, between like materials": "an error in a change of 29%, against a bar of 9% and 24% for predicting no change"}}, "atoms_in_the_cell": {"As": 24, "Se": 68, "Te": 8}, "density_g_per_cm3": 4.351, "youngs_modulus_gpa": 12.786, "mean_coordination": 2.24, "mean_bond_length_angstrom": 2.437, "formation_energy_ev_per_atom": 0.022, "bulk_modulus_gpa": 9.516, "shear_modulus_gpa": 5.01, "failures": [], "structure_from_the_learned_potential": {"cubic_cell_side_angstrom": 14.455, "positions_angstrom": {"As": [[14.186, 1.176, 13.803], [13.403, 8.346, 1.644], [2.411, 2.304, 3.22], [7.321, 8.102, 9.87], [10.49, 6.587, 1.145], [8.222, 14.125, 14.439], [1.994, 14.007, 1.533], [7.632, 9.575, 7.054], [4.785, 4.717, 2.591], [0.398, 8.763, 6.964], [3.861, 5.457, 10.037], [9.482, 11.848, 5.122], [3.98, 8.068, 1.716], [4.332, 11.626, 2.159], [0.899, 4.945, 8.615], [12.889, 10.557, 4.391], [5.878, 8.033, 13.214], [3.417, 10.116, 7.649], [10.408, 5.594, 10.406], [6.693, 1.132, 11.486], [9.912, 9.201, 13.696], [8.38, 4.285, 2.448], [6.165, 13.777, 4.457], [10.569, 8.365, 8.25]], "Se": [[12.006, 2.721, 8.404], [6.938, 11.91, 7.16], [10.599, 13.57, 0.259], [3.434, 6.538, 3.467], [4.575, 7.983, 8.028], [0.768, 3.943, 3.78], [11.8, 2.849, 3.143], [2.243, 9.567, 5.576], [1.147, 5.469, 0.505], [14.058, 14.075, 1.143], [0.358, 3.079, 5.922], [5.701, 13.99, 9.974], [5.862, 8.286, 6.09], [4.35, 3.861, 11.78], [9.963, 6.048, 8.086], [8.454, 5.553, 0.394], [6.241, 8.717, 2.316], [6.857, 6.469, 11.645], [9.014, 11.991, 8.851], [13.839, 7.122, 3.745], [8.397, 2.081, 14.257], [11.876, 1.839, 13.739], [14.429, 13.926, 12.02], [1.464, 9.633, 8.972], [14.313, 0.825, 5.577], [11.014, 12.434, 12.676], [12.111, 11.454, 7.501], [2.661, 2.997, 1.015], [13.945, 2.098, 9.523], [4.972, 11.951, 5.376], [11.863, 7.941, 4.688], [8.26, 0.888, 8.15], [5.235, 1.02, 13.47], [8.912, 2.751, 6.951], [2.74, 12.011, 0.353], [12.529, 4.044, 13.108], [13.447, 4.7, 0.755], [5.102, 13.916, 2.27], [11.709, 4.18, 5.045], [11.954, 10.424, 13.333], [13.001, 0.006, 10.285], [5.009, 0.896, 8.214], [8.306, 2.214, 4.723], [8.87, 9.448, 5.014], [4.509, 6.417, 14.413], [12.797, 6.069, 10.287], [13.867, 12.034, 6.07], [1.676, 12.673, 3.628], [6.793, 5.544, 3.743], [9.821, 8.864, 1.632], [11.15, 7.192, 13.337], [0.826, 7.948, 0.244], [3.135, 4.065, 8.204], [8.151, 13.752, 12.057], [1.605, 6.031, 10.648], [12.761, 8.228, 9.299], [2.638, 1.018, 8.548], [10.513, 3.19, 10.166], [14.222, 10.526, 2.385], [9.59, 8.76, 10.437], [11.169, 11.862, 3.379], [4.4, 3.122, 4.346], [6.888, 2.558, 1.556], [6.901, 10.255, 10.904], [8.076, 12.712, 3.371], [6.108, 10.582, 0.861], [1.23, 6.49, 6.772], [2.236, 2.845, 12.013]], "Te": [[2.258, 14.218, 5.597], [10.443, 13.73, 7.754], [1.831, 13.033, 8.168], [10.005, 6.029, 4.58], [3.556, 8.662, 12.193], [2.984, 0.383, 12.551], [10.213, 0.867, 3.699], [4.419, 10.914, 10.816]]}}, "structure_relaxed_by_dft": {"cubic_cell_side_angstrom": 14.621, "positions_angstrom": {"As": [[14.462, 1.129, 14.208], [13.665, 8.41, 1.852], [2.679, 2.273, 3.6], [7.302, 8.278, 9.978], [10.796, 7.093, 1.083], [8.472, 0.054, 14.539], [1.837, 14.104, 1.915], [7.799, 9.553, 7.035], [4.964, 4.681, 2.743], [0.381, 8.562, 6.942], [3.541, 5.764, 10.261], [9.625, 11.938, 5.152], [4.13, 8.19, 1.845], [4.49, 11.849, 2.317], [0.672, 4.906, 8.853], [13.013, 10.615, 4.517], [5.766, 8.189, 13.341], [3.451, 9.886, 7.587], [10.232, 5.693, 10.522], [6.616, 0.903, 11.739], [10.228, 9.648, 13.695], [8.538, 4.516, 2.032], [6.42, 13.835, 4.637], [10.613, 8.481, 8.416]], "Se": [[11.808, 2.801, 8.512], [6.781, 11.761, 7.273], [10.778, 13.9, 0.254], [3.617, 6.547, 3.516], [4.741, 7.798, 7.887], [0.832, 3.749, 3.942], [11.763, 2.873, 2.683], [2.197, 9.309, 5.537], [1.086, 5.644, 0.79], [14.19, 13.87, 1.084], [0.266, 3.093, 6.138], [5.858, 14.004, 9.979], [6.05, 8.285, 6.009], [4.39, 4.399, 12.082], [9.861, 6.226, 8.19], [8.831, 6.034, 0.186], [6.422, 8.902, 2.258], [6.751, 6.65, 11.745], [9.723, 12.228, 9.505], [14.075, 6.977, 3.79], [8.69, 2.415, 14.004], [12.199, 1.899, 14.035], [0.066, 14.467, 12.039], [1.5, 9.492, 8.934], [14.374, 0.827, 5.824], [11.255, 12.929, 12.715], [12.315, 11.642, 7.571], [2.85, 2.897, 1.363], [13.731, 2.233, 9.71], [5.177, 11.935, 5.566], [12.092, 7.784, 4.747], [8.585, 0.282, 7.44], [5.224, 0.311, 13.639], [8.76, 2.332, 6.411], [2.819, 12.29, 0.647], [12.952, 4.001, 13.203], [13.449, 5.02, 0.668], [5.189, 14.184, 2.593], [11.787, 3.998, 4.738], [12.237, 10.913, 13.357], [12.744, 0.315, 10.863], [4.959, 0.876, 8.435], [8.174, 2.028, 4.111], [9.065, 9.559, 4.974], [4.517, 6.56, 0.045], [12.629, 6.016, 10.439], [14.135, 12.039, 6.15], [1.719, 12.732, 3.968], [7.049, 5.705, 3.536], [10.032, 9.373, 1.475], [11.629, 7.709, 13.489], [0.933, 8.008, 0.401], [2.871, 3.94, 8.73], [8.37, 13.924, 12.235], [1.252, 6.112, 10.893], [12.778, 8.197, 9.543], [2.599, 0.833, 8.816], [10.241, 3.279, 10.195], [14.536, 10.553, 2.656], [9.585, 8.931, 10.574], [11.409, 12.091, 3.53], [4.593, 3.324, 4.694], [6.919, 3.143, 0.775], [6.696, 10.407, 10.977], [8.179, 12.737, 3.397], [6.056, 10.76, 0.831], [1.375, 6.349, 7.013], [2.511, 3.196, 12.821]], "Te": [[2.176, 14.533, 5.795], [10.975, 13.877, 8.228], [1.929, 13.02, 8.197], [10.194, 5.964, 4.456], [3.402, 8.618, 12.313], [3.086, 0.753, 12.349], [10.245, 0.836, 3.244], [4.179, 10.767, 10.678]]}}, "run_times": ["melt and quench on a learned NEP in LAMMPS, and an anneal on PET-MAD-S 1.6, 6 runs (100 atoms): 1,035 to 1,100 s each on 4 vCPUs (AMD EPYC).", "r²SCAN+rVV10 relaxation in VASP, 6 runs (100 atoms): 497 to 1,944 s each on 16 vCPUs (AMD EPYC).", "r²SCAN response to a field in VASP, 2 runs (100 atoms): 1,386 to 1,712 s each on 16 vCPUs (AMD EPYC).", "r²SCAN+rVV10 force constants in VASP, 2 runs (100 atoms): 556 to 780 s each on 16 vCPUs (AMD EPYC).", "r²SCAN+rVV10 elastic constants in VASP, 6 runs (100 atoms): 707 to 1,522 s each on 16 vCPUs (AMD EPYC, Intel Xeon).", "HSE06 levels in VASP, 4 runs (100 atoms): 188 to 476 s each on 16 vCPUs (AMD EPYC, Intel Xeon).", "r²SCAN optical spectrum in VASP, 4 runs (100 atoms): 410 to 872 s each on 16 vCPUs (AMD EPYC).", "r²SCAN response to a field in VASP, with no result, 2 runs: 66 to 108 s each on 16 vCPUs (AMD EPYC)."]}